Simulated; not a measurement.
{"formula": "CoGeRuO6", "space_group": "P-31c", "property": "plasma frequency and Fermi velocity", "method": {"name": "r²SCAN+U (U = 2.3 eV on Co)", "program": "The DFT code and BoltzTraP2 26.3.1", "known_error": "In our tests on 28 metals, its plasma frequencies missed the measured ones by 13% in the median and were mostly too high, most of all in the magnets Fe and FeSn, at 1.7 and 2.6 times the measured."}, "notes": ["BoltzTraP2 interpolated the bands from 390 irreducible k-points. The sums over the Fermi surface are at 300 K, without spin–orbit coupling. The plasma frequency is Drude's, unscreened. All electrons are taken to have one mean free path λ, which isn't calculated. Correlations that make electrons heavier are left out.", "These figures depend on the U, and this method can leave a real Mott insulator metallic.", "These are the figures of the magnetic order that is given, and can change much with that order.", "The remaining notes are on the crystal's structure and ground state.", "r²SCAN+U can choose the wrong magnetic order, or give one to a crystal that really has none."], "caution": "The crystal's structure or ground state is in some doubt; see the notes after the results.", "structure": {"cell": {"a": 4.956, "c": 8.634}, "sites": [["Co", "2b", 0, 0, 0], ["Ge", "2c", "1/3", "2/3", 0.25], ["Ru", "2d", "2/3", "1/3", 0.25], ["O", "12i", 0.0054, 0.3557, 0.1315]], "relaxed_in": "r²SCAN+U (U = 2.3 eV on Co)", "starting_structure": "a calculated one from the Alexandria database"}, "values": {"plasma_frequency_eV": 1.44, "rms_fermi_velocity_1e5_m_per_s": 1.53, "resistivity_times_mean_free_path_1e-16_ohm_m2": 37.6, "lowest_plasma_frequency_eV": 1.41, "highest_plasma_frequency_eV": 1.49, "resistivity_times_mean_free_path_along_best_axis_1e-16_ohm_m2": 35.7, "resistivity_times_mean_free_path_along_worst_axis_1e-16_ohm_m2": 38.7, "spin_polarisation_of_current_percent": -100}, "ground_state": {"method": "r²SCAN+U", "program": "dft", "energy_above_hull_meV_per_atom": 99, "magnetic_order": "ferrimagnetic"}, "notes_on_the_results": {"notes": ["The plasma frequency is 1.41 eV in the ab plane and 1.49 along c, with a root mean square of 1.44.", "The resistivity times λ is 38.7 × 10⁻¹⁶ Ω m² in the ab plane and 35.7 along c, with a harmonic mean of 37.6.", "The mean plasma frequency is 0.00 eV for the majority spin and 1.44 eV for the minority spin, which add in squares. In these sums the two spins have 0.00 and 0.35 states per eV and atom. With one relaxation time, the current's spin polarisation is 100%, in favour of the minority spin.", "The remaining notes are on the crystal's structure and ground state.", "The Co and Ru ions lie on a symmetry axis and, by a rough count from the net moment, may have their d level partly filled, and no run started from a Jahn–Teller distortion that alternates from ion to ion. So r²SCAN+U could have missed a gap that needs such a distortion, or an order of the orbitals or charges.", "The crystal comes out as a metal with its U, which suits insulators: a U favours moments, and an order of charges or orbitals that would open a gap can be missed.", "The ground state leaves out spin–orbit coupling, which is strong on Ru, and can change or remove the moments, and with them the order and any gap."]}, "run_times": {"this_property": ["r²SCAN+U single point with band energies, 5 runs (18 atoms, 600 k-points, spin-polarised): from 23 s (bands at 72 k-points) to 64 s (bands at 320 k-points) on 16 vCPUs, summing to 3.3 min.", "BoltzTraP2, band interpolation and Boltzmann transport, 3 runs (18 atoms, 9 bands): from 4 s (72 irreducible k-points) to 5 s (390 irreducible k-points) on 4 vCPUs (AMD EPYC), summing to 13 s.", "Together these used 54 vCPU-minutes."]}}